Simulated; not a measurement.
{"series": "Wet etching by water, with 3 further water molecules: M(OH)₂(H₂O)–OM(OH)₂(H₂O)", "what_changes": "the element M", "about": "These values are gathered from the members' own records, and the series may have further members that aren't given here. A pair of members is compared in the methods that have both. The methods disagree on it if two put it in opposite orders, each by more than any stated margin, and it's otherwise too close to tell if one is within that margin. Signs are counted likewise. A percentage is null where the mean size is within the margin. Agreement between methods doesn't show that they're right.", "quantities": [{"quantity": "the free-energy barrier at 25 °C, in kJ/mol, as the largest rise from the separate reactants, their complex or an intermediate", "methods_and_checks": ["Each cluster is a free molecule, whose name gives the bond that breaks after a dash, or as atoms 1 and 2 of its SMILES, and one step's rate isn't a film's etch rate. The functionals' values are def2-TZVPD single points by PySCF 2.15.1, in SMD water unless another continuum is named, on B3LYP-D4's structures, which a learned potential proposed, and with B3LYP-D4's vibrations. Any CCSD(T) is Psi4 1.11's DLPNO, with MP2's correction to the basis limit and ωB97M-V's solvation. The separate reactants are the cluster alone, and the etchant with its waters, each at 1 mol/L but for water, which is pure. Every method's barrier is along the path whose top is the lowest found by ωB97M-V, though it may start from a minimum beside that path, and every method's highest free energy is on that same path, which needn't be the lowest by the other methods. These calculations missed their check against measurements. ωB97M-V's barriers are 13 kJ/mol (17%) off on average for molecules in water, and order 49 of 53 clearly different pairs rightly, but its differences are about as far off as the measured ones are large. Against films' etch rates it's 27 kJ/mol (30%) off for Si, Ge and their compounds, and 44 (54%) too low for metals' oxides. It orders only 24 of 35 clear pairs of films rightly, and wrongly makes nitride faster than silica in dilute HF, and Ge slower than Si in H₂O₂.", "A metal starts with at most four neighbours here, fewer than it has in many solids, and so may react far more easily than its film. Its levels include its uptake of water, which is taken to be fast, so they aren't like for like with a nonmetal's. It can take up only the case's own few waters, which it shares with any second metal, so it may still have too few."], "members": [{"member": "Al(OH)₂(H₂O)–OAl(OH)₂(H₂O)", "note": "Hydrolysis. The cluster's form has OH(Al) and OH(Al)(Al) in place of the named form's O(Al)(Al) and OH₂(Al), since none was found that is clearly lower by ωB97M-V.", "ωB97M-V": 36.7, "PBE0-D3(BJ)": 30.9, "r²SCAN-D4": 32.6, "LC-ωPBE-D3(BJ)": 34.9, "CCSD(T)": 38.4, "ωB97M-V in C-PCM": 30.9}, {"member": "Ga(OH)₂(H₂O)–OGa(OH)₂(H₂O)", "note": "Hydrolysis. The cluster's form has OH(Ga) and OH(Ga)(Ga) in place of the named form's O(Ga)(Ga) and OH₂(Ga), since none was found that is clearly lower by ωB97M-V.", "ωB97M-V": 31.3, "PBE0-D3(BJ)": 36.2, "r²SCAN-D4": 31.0, "LC-ωPBE-D3(BJ)": 35.3, "ωB97M-V in C-PCM": 26.2}, {"member": "In(OH)₂(H₂O)–OIn(OH)₂(H₂O)", "note": "Hydrolysis. The cluster's form has OH(In) and OH(In)(In) in place of the named form's O(In)(In) and OH₂(In), since none was found that is clearly lower by ωB97M-V.", "ωB97M-V": 31.7, "PBE0-D3(BJ)": 25.1, "r²SCAN-D4": 28.3, "LC-ωPBE-D3(BJ)": 29.1, "ωB97M-V in C-PCM": 32.8}, {"member": "Sc(OH)₂(H₂O)–OSc(OH)₂(H₂O)", "note": "Hydrolysis. The cluster's form has OH(Sc) and OH(Sc)(Sc) in place of the named form's O(Sc)(Sc) and OH₂(Sc), since none was found that is clearly lower by ωB97M-V.", "ωB97M-V": 38.5, "PBE0-D3(BJ)": 28.2, "r²SCAN-D4": 29.8, "LC-ωPBE-D3(BJ)": 33.8, "ωB97M-V in C-PCM": 38.6}, {"member": "Y(OH)₂(H₂O)–OY(OH)₂(H₂O)", "note": "Hydrolysis. The cluster's form has OH(Y) and OH(Y)(Y) in place of the named form's O(Y)(Y) and OH₂(Y), since none was found that is clearly lower by ωB97M-V.", "ωB97M-V": 36.6, "PBE0-D3(BJ)": 35.0, "r²SCAN-D4": 30.2, "LC-ωPBE-D3(BJ)": 36.3, "ωB97M-V in C-PCM": 50.1}], "agreement": {"margin": 4.0, "all methods": {"on_each_member's_sign": {"agree": 5, "disagree": 0}, "on_each_pair's_order": {"agree": 0, "disagree": 3, "too_close_to_tell": 7}}, "PBE0-D3(BJ) against ωB97M-V": {"on_each_member's_sign": {"agree": 5, "disagree": 0}, "on_each_pair's_order": {"agree": 2, "disagree": 2, "too_close_to_tell": 6}, "mean_difference": -3.88, "mean_absolute_difference_as_percent_of_the_mean_size": 16.7, "mean_absolute_difference_in_changes_between_members_as_percent_of_their_mean_size": null}, "r²SCAN-D4 against ωB97M-V": {"on_each_member's_sign": {"agree": 5, "disagree": 0}, "on_each_pair's_order": {"agree": 1, "disagree": 0, "too_close_to_tell": 9}, "mean_difference": -4.58, "mean_absolute_difference_as_percent_of_the_mean_size": 13.1, "mean_absolute_difference_in_changes_between_members_as_percent_of_their_mean_size": null}, "LC-ωPBE-D3(BJ) against ωB97M-V": {"on_each_member's_sign": {"agree": 5, "disagree": 0}, "on_each_pair's_order": {"agree": 3, "disagree": 0, "too_close_to_tell": 7}, "mean_difference": -1.08, "mean_absolute_difference_as_percent_of_the_mean_size": 7.7, "mean_absolute_difference_in_changes_between_members_as_percent_of_their_mean_size": null}, "ωB97M-V in C-PCM against ωB97M-V": {"on_each_member's_sign": {"agree": 5, "disagree": 0}, "on_each_pair's_order": {"agree": 5, "disagree": 0, "too_close_to_tell": 5}, "mean_difference": 0.76, "mean_absolute_difference_as_percent_of_the_mean_size": 14.6, "mean_absolute_difference_in_changes_between_members_as_percent_of_their_mean_size": null}}}, {"quantity": "the path's highest free energy above the separate reactants at 25 °C, in kJ/mol", "methods_and_checks": ["Each cluster is a free molecule, whose name gives the bond that breaks after a dash, or as atoms 1 and 2 of its SMILES, and one step's rate isn't a film's etch rate. The functionals' values are def2-TZVPD single points by PySCF 2.15.1, in SMD water unless another continuum is named, on B3LYP-D4's structures, which a learned potential proposed, and with B3LYP-D4's vibrations. Any CCSD(T) is Psi4 1.11's DLPNO, with MP2's correction to the basis limit and ωB97M-V's solvation. The separate reactants are the cluster alone, and the etchant with its waters, each at 1 mol/L but for water, which is pure. Every method's barrier is along the path whose top is the lowest found by ωB97M-V, though it may start from a minimum beside that path, and every method's highest free energy is on that same path, which needn't be the lowest by the other methods. These calculations missed their check against measurements. ωB97M-V's barriers are 13 kJ/mol (17%) off on average for molecules in water, and order 49 of 53 clearly different pairs rightly, but its differences are about as far off as the measured ones are large. Against films' etch rates it's 27 kJ/mol (30%) off for Si, Ge and their compounds, and 44 (54%) too low for metals' oxides. It orders only 24 of 35 clear pairs of films rightly, and wrongly makes nitride faster than silica in dilute HF, and Ge slower than Si in H₂O₂.", "A metal starts with at most four neighbours here, fewer than it has in many solids, and so may react far more easily than its film. Its levels include its uptake of water, which is taken to be fast, so they aren't like for like with a nonmetal's. It can take up only the case's own few waters, which it shares with any second metal, so it may still have too few."], "members": [{"member": "Al(OH)₂(H₂O)–OAl(OH)₂(H₂O)", "ωB97M-V": 24.2, "PBE0-D3(BJ)": 19.4, "r²SCAN-D4": 12.1, "LC-ωPBE-D3(BJ)": 26.3, "CCSD(T)": 31.1, "ωB97M-V in C-PCM": 11.2}, {"member": "Ga(OH)₂(H₂O)–OGa(OH)₂(H₂O)", "ωB97M-V": 26.4, "PBE0-D3(BJ)": 23.1, "r²SCAN-D4": 14.0, "LC-ωPBE-D3(BJ)": 30.1, "ωB97M-V in C-PCM": 14.0}, {"member": "In(OH)₂(H₂O)–OIn(OH)₂(H₂O)", "ωB97M-V": -19.2, "PBE0-D3(BJ)": -12.3, "r²SCAN-D4": -34.3, "LC-ωPBE-D3(BJ)": -15.5, "ωB97M-V in C-PCM": -40.6}, {"member": "Sc(OH)₂(H₂O)–OSc(OH)₂(H₂O)", "ωB97M-V": -35.6, "PBE0-D3(BJ)": -16.8, "r²SCAN-D4": -37.7, "LC-ωPBE-D3(BJ)": -26.2, "ωB97M-V in C-PCM": -56.0}, {"member": "Y(OH)₂(H₂O)–OY(OH)₂(H₂O)", "ωB97M-V": -36.6, "PBE0-D3(BJ)": -23.1, "r²SCAN-D4": -44.4, "LC-ωPBE-D3(BJ)": -30.2, "ωB97M-V in C-PCM": -72.7}], "agreement": {"margin": 4.0, "all methods": {"on_each_member's_sign": {"agree": 5, "disagree": 0}, "on_each_pair's_order": {"agree": 7, "disagree": 0, "too_close_to_tell": 3}}, "PBE0-D3(BJ) against ωB97M-V": {"on_each_member's_sign": {"agree": 5, "disagree": 0}, "on_each_pair's_order": {"agree": 8, "disagree": 0, "too_close_to_tell": 2}, "mean_difference": 6.22, "mean_absolute_difference_as_percent_of_the_mean_size": 33.3, "mean_absolute_difference_in_changes_between_members_as_percent_of_their_mean_size": 34.4}, "r²SCAN-D4 against ωB97M-V": {"on_each_member's_sign": {"agree": 5, "disagree": 0}, "on_each_pair's_order": {"agree": 7, "disagree": 0, "too_close_to_tell": 3}, "mean_difference": -9.9, "mean_absolute_difference_as_percent_of_the_mean_size": 34.9, "mean_absolute_difference_in_changes_between_members_as_percent_of_their_mean_size": 16.5}, "LC-ωPBE-D3(BJ) against ωB97M-V": {"on_each_member's_sign": {"agree": 5, "disagree": 0}, "on_each_pair's_order": {"agree": 8, "disagree": 0, "too_close_to_tell": 2}, "mean_difference": 5.06, "mean_absolute_difference_as_percent_of_the_mean_size": 17.8, "mean_absolute_difference_in_changes_between_members_as_percent_of_their_mean_size": 9.3}, "ωB97M-V in C-PCM against ωB97M-V": {"on_each_member's_sign": {"agree": 5, "disagree": 0}, "on_each_pair's_order": {"agree": 8, "disagree": 0, "too_close_to_tell": 2}, "mean_difference": -20.7, "mean_absolute_difference_as_percent_of_the_mean_size": 72.7, "mean_absolute_difference_in_changes_between_members_as_percent_of_their_mean_size": 30.0}}}, {"quantity": "the free energy of the whole reaction with the neutral reagent, between separate molecules with no explicit water at 25 °C, in kJ/mol", "methods_and_checks": ["Each cluster is a free molecule, whose name gives the bond that breaks after a dash, or as atoms 1 and 2 of its SMILES, and one step's rate isn't a film's etch rate. The functionals' values are def2-TZVPD single points by PySCF 2.15.1, in SMD water unless another continuum is named, on B3LYP-D4's structures, which a learned potential proposed, and with B3LYP-D4's vibrations. Any CCSD(T) is Psi4 1.11's DLPNO, with MP2's correction to the basis limit and ωB97M-V's solvation. The separate reactants are the cluster alone, and the etchant with its waters, each at 1 mol/L but for water, which is pure.", "Against eight measured equilibria, ωB97M-V's net reactions are 28 kJ/mol (109%) too favourable for the four in which HF replaces a borate's OH, and 6 (47%) off on average for the rest."], "members": [{"member": "Al(OH)₂(H₂O)–OAl(OH)₂(H₂O)", "note": "The form of [OH][Al]([OH])(<-[OH2])[O][Al]([OH])([OH])<-[OH2] that is used has OH(Al) and OH(Al)(Al) in place of the named form's O(Al)(Al) and OH₂(Al), since none was found that is clearly lower by ωB97M-V.", "ωB97M-V": 35.4, "PBE0-D3(BJ)": 43.2, "r²SCAN-D4": 42.8, "LC-ωPBE-D3(BJ)": 40.5, "CCSD(T)": 34.5, "ωB97M-V in C-PCM": 46.8}, {"member": "Ga(OH)₂(H₂O)–OGa(OH)₂(H₂O)", "note": "The form of [OH][Ga]([OH])(<-[OH2])[O][Ga]([OH])([OH])<-[OH2] that is used has OH(Ga) and OH(Ga)(Ga) in place of the named form's O(Ga)(Ga) and OH₂(Ga), since none was found that is clearly lower by ωB97M-V.", "ωB97M-V": 36.5, "PBE0-D3(BJ)": 42.8, "r²SCAN-D4": 43.5, "LC-ωPBE-D3(BJ)": 40.7, "CCSD(T)": 33.5, "ωB97M-V in C-PCM": 45.7}, {"member": "In(OH)₂(H₂O)–OIn(OH)₂(H₂O)", "note": "The form of [OH][In]([OH])(<-[OH2])[O][In]([OH])([OH])<-[OH2] that is used has OH(In) and OH(In)(In) in place of the named form's O(In)(In) and OH₂(In), since none was found that is clearly lower by ωB97M-V.", "ωB97M-V": 30.0, "PBE0-D3(BJ)": 34.8, "r²SCAN-D4": 37.1, "LC-ωPBE-D3(BJ)": 31.7, "CCSD(T)": 29.2, "ωB97M-V in C-PCM": 39.4}, {"member": "Sc(OH)₂(H₂O)–OSc(OH)₂(H₂O)", "note": "The form of [OH][Sc]([OH])(<-[OH2])[O][Sc]([OH])([OH])<-[OH2] that is used has OH(Sc) and OH(Sc)(Sc) in place of the named form's O(Sc)(Sc) and OH₂(Sc), since none was found that is clearly lower by ωB97M-V.", "ωB97M-V": 34.9, "PBE0-D3(BJ)": 41.7, "r²SCAN-D4": 39.0, "LC-ωPBE-D3(BJ)": 39.7, "CCSD(T)": 38.1, "ωB97M-V in C-PCM": 41.1}, {"member": "Y(OH)₂(H₂O)–OY(OH)₂(H₂O)", "note": "The form of [OH][Y]([OH])(<-[OH2])[O][Y]([OH])([OH])<-[OH2] that is used has OH(Y) and OH(Y)(Y) in place of the named form's O(Y)(Y) and OH₂(Y), since none was found that is clearly lower by ωB97M-V.", "ωB97M-V": 42.3, "PBE0-D3(BJ)": 48.7, "r²SCAN-D4": 46.5, "LC-ωPBE-D3(BJ)": 46.8, "CCSD(T)": 42.8, "ωB97M-V in C-PCM": 52.4}], "agreement": {"margin": 4.0, "all methods": {"on_each_member's_sign": {"agree": 5, "disagree": 0}, "on_each_pair's_order": {"agree": 4, "disagree": 1, "too_close_to_tell": 5}}, "PBE0-D3(BJ) against ωB97M-V": {"on_each_member's_sign": {"agree": 5, "disagree": 0}, "on_each_pair's_order": {"agree": 7, "disagree": 0, "too_close_to_tell": 3}, "mean_difference": 6.42, "mean_absolute_difference_as_percent_of_the_mean_size": 17.9, "mean_absolute_difference_in_changes_between_members_as_percent_of_their_mean_size": 24.8}, "r²SCAN-D4 against ωB97M-V": {"on_each_member's_sign": {"agree": 5, "disagree": 0}, "on_each_pair's_order": {"agree": 4, "disagree": 0, "too_close_to_tell": 6}, "mean_difference": 5.96, "mean_absolute_difference_as_percent_of_the_mean_size": 16.6, "mean_absolute_difference_in_changes_between_members_as_percent_of_their_mean_size": 36.3}, "LC-ωPBE-D3(BJ) against ωB97M-V": {"on_each_member's_sign": {"agree": 5, "disagree": 0}, "on_each_pair's_order": {"agree": 7, "disagree": 0, "too_close_to_tell": 3}, "mean_difference": 4.06, "mean_absolute_difference_as_percent_of_the_mean_size": 11.3, "mean_absolute_difference_in_changes_between_members_as_percent_of_their_mean_size": 28.2}, "CCSD(T) against ωB97M-V": {"on_each_member's_sign": {"agree": 5, "disagree": 0}, "on_each_pair's_order": {"agree": 7, "disagree": 0, "too_close_to_tell": 3}, "mean_difference": -0.2, "mean_absolute_difference_as_percent_of_the_mean_size": 4.7, "mean_absolute_difference_in_changes_between_members_as_percent_of_their_mean_size": 52.7}, "ωB97M-V in C-PCM against ωB97M-V": {"on_each_member's_sign": {"agree": 5, "disagree": 0}, "on_each_pair's_order": {"agree": 6, "disagree": 0, "too_close_to_tell": 4}, "mean_difference": 9.26, "mean_absolute_difference_as_percent_of_the_mean_size": 25.9, "mean_absolute_difference_in_changes_between_members_as_percent_of_their_mean_size": 43.1}}}]}